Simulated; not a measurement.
{"material": "amorphous Si₈₉Y₁₁ oxide", "nominal_atomic_percent": {"O": 66.04, "Si": 30.22, "Y": 3.74}, "how_its_cells_were_made": "The learned potential PET-MAD-S 1.6 cooled 6 melts of about 101 atoms (starting temperature 4200 to 4500 K) at 92 to 99 K/ps, with its pressure corrected to DFT's, to 45% of their starting temperature, and then to 300 K in a few ps. VASP, in r²SCAN+rVV10 without spin, then relaxed each glass's atoms and volume at 0 K. Springs kept the hot anions from pairing. So fast a quench leaves more disorder than a real glass has, and the composition may really crystallise or unmix.", "cells": 6, "density": {"method": "The volume that VASP's r²SCAN+rVV10 gave after the learned potential's quench.", "known_error": "It was 4% from the measured density (root mean square) in 45 oxide glasses and dense films.", "caution": "Some of these results are doubtful; see the notes after them.", "g_per_cm3": 2.54, "notes_on_the_results": {"caution": ["In cells 4 and 5, 7.8 to 9.1% of the volume lies over 2.2 Å from any atom, where another cell of this glass has 2%. Such holes can put the density, the conductivity and the dielectric constants far under a dense film's."]}}, "thermal_conductivity": {"method": "Calculated by the harmonic theory of Allen and Feldman, in r²SCAN+rVV10 without spin, by our plane-wave PAW DFT code. That relaxed each cell's atoms again at its volume, to 0.003 eV/Å, and found its force constants by perturbation theory, at 500 eV and Γ. They were interpolated to 4×4×4 wavevectors, with the long-ranged forces of the Born charges. A mode's diffusivity sums its couplings to the others by the heat flux, and we gave that sum's delta function a Gaussian's standard deviation of 1.4 to 1.5 meV, which is four spacings of the lower half of the modes. The modes have Bose–Einstein statistics, and the structure is frozen at every temperature. Anharmonicity, the long free paths of sound waves, any electrons' heat and a film's interfaces are left out.", "known_error": "It usually reads low, and it failed its check on films. For about 55 bulk oxide glasses at room temperature, it gave a median 0.8 of the measured value, and 0.65 to 1.1 for eight in ten. About a quarter of those were measured as diffusivities, which we multiplied by our own heat capacities. For 19 oxide and nitride films the median was 0.8 too, but that range was 0.5 to 1.6, and it predicted the changes between one laboratory's films no better than assuming none. In–Zn and In–Ga–Zn oxides read 0.45 to 0.75, and no oxide of Hf or Zr could be checked. Other temperatures are nearly unchecked, and the cold values can be much lower still, as Si₃N₄'s was at 100 K.", "numerical_tests": "In tests on three to fourteen oxide cells each, other k-points, a higher cutoff or HSE06 moved the value at 300 K by under 2%. Twice the atoms moved Al₂O₃'s by 2%, and SiO₂'s by −1 ± 8%. VASP's force constants, with our own sum, agreed within 3% in two cells.", "cautions": ["Some of these results are doubtful; see the notes after them."], "at_300_k_w_per_m_k": 0.853, "its_standard_error_over_the_cells": 0.04, "by_cell_at_300_k_w_per_m_k": {"1": 0.876, "2": 0.825, "3": 0.848, "4": 0.794, "5": 0.724, "6": 1.05}, "thermal_diffusivity_at_300_k_mm2_per_s": 0.492, "by_temperature_w_per_m_k": {"100 K": 0.436, "150 K": 0.597, "200 K": 0.709, "250 K": 0.791, "300 K": 0.853, "400 K": 0.938, "500 K": 0.993, "600 K": 1.03}, "notes_on_the_results": {"cautions": ["In cells 1 and 4, some interpolated modes away from Γ are imaginary, and are left out."]}}, "minimum_thermal_conductivity": {"method": "Cahill and Pohl's formula, for comparison, with the speeds of sound from Voigt's averages of VASP's r²SCAN+rVV10 elastic constants. For those a learned potential proposed how the ions follow a strain.", "known_error": "For about 75 oxides and nitrides, the value at 300 K was a median 1.0 times the measured one, and 0.7 to 1.6 for eight in ten. Such cells' Young's moduli average about a fifth under the measured ones, so the speeds are probably a tenth low.", "longitudinal_and_transverse_speeds_km_per_s": [5.07, 3.07], "at_300_k_w_per_m_k": 0.92, "at_high_temperature_w_per_m_k": 1.0}, "thermodynamics": {"method": "Our harmonic sums over the same r²SCAN+rVV10 modes of our DFT code, at constant volume.", "known_error": "They weren't checked against measurements. They leave out anharmonicity, expansion, the glass transition and the configurational entropy.", "heat_capacity_j_per_g_k": {"100 K": 0.252, "150 K": 0.389, "200 K": 0.504, "250 K": 0.6, "300 K": 0.68, "400 K": 0.802, "500 K": 0.885, "600 K": 0.941}, "vibrational_entropy_at_300_k_j_per_k_and_mole_of_atoms": 15.0, "zero_point_energy_mev_per_atom": 101.0}, "vibrations": {"method": "Our sums over the same harmonic r²SCAN+rVV10 modes and Allen–Feldman diffusivities of our DFT code, with the cells pooled. A participation ratio is 1 where all atoms share a mode's energy equally.", "known_error": "They weren't checked against measurements. In four cells of various glasses, VASP's wavenumbers agreed within about 5 cm⁻¹ (root mean square). So small a cell describes the lowest band poorly, and overstates a localised mode's participation ratio.", "columns": ["per cent of the modes", "their mean diffusivity in mm²/s", "per cent of the conductivity at 300 K", "their mean participation ratio at Γ", "per cent of the infrared intensity at Γ, by the Born charges of every cell"], "by_wavenumber_per_cm": {"0 to 100": [6.8, 0.875, 19.6, 0.38, 0.2], "100 to 200": [12.5, 0.705, 28.2, 0.44, 0.9], "200 to 300": [11.9, 0.541, 19.2, 0.47, 1.5], "300 to 400": [13.0, 0.404, 14.0, 0.47, 4.7], "400 to 500": [12.1, 0.318, 8.9, 0.45, 10.9], "500 to 600": [5.7, 0.256, 2.9, 0.4, 2.9], "600 to 700": [4.7, 0.294, 2.2, 0.36, 2.6], "700 to 800": [6.3, 0.29, 2.3, 0.3, 5.0], "800 to 900": [5.8, 0.161, 1.0, 0.21, 6.1], "900 to 1000": [4.1, 0.071, 0.2, 0.09, 13.5], "1000 to 1100": [8.8, 0.176, 0.8, 0.2, 37.6], "1100 to 1200": [6.4, 0.26, 0.7, 0.2, 11.0], "1200 to 1300": [2.1, 0.206, 0.1, 0.09, 3.3]}}, "dielectric_response": {"method": "Perturbation theory in r²SCAN+rVV10 by our DFT code, on a shifted 2×2×2 mesh, with the ions' part from the harmonic modes at Γ. One soft mode can dominate that part in a cell, so these are medians over every cell.", "known_error": "These weren't themselves checked against measurements. In 356 oxide cells both constants were a median 2% above those of a method in VASP, whose static constant erred by about 25% against measured oxides. That one was 1.6 to 1.8 times too high for five of nine films with much La or Zr, and only 0.4 to 0.6 of the four highest measured constants, those of Nb₂O₅, SrTa₂O₆, LaLuO₃ and a bismuth borate.", "electronic_dielectric_constant": 2.32, "static_dielectric_constant": 4.94, "mean_born_charges_e": {"O": -1.68, "Si": 3.22, "Y": 3.44}}, "run_times": ["r²SCAN+rVV10 relaxation, perturbation theory with a field and Allen–Feldman sums in our DFT code, 6 runs (98 to 103 atoms): 376 to 820 s each on 16 vCPUs (AMD EPYC, Intel Xeon)."]}